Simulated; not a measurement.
{"formula": "KLi3PbO4", "space_group": "P-1", "property": "electronic permittivity and Born charges", "method": {"name": "HSE06 perturbation theory, with the ions held, on the structure from r²SCAN", "program": "dft", "known_error": "In our tests of HSE06 on 19 crystals without moments, the electronic permittivity was typically 2% from the measured one, and at worst 35% too low."}, "notes": ["The indices and the reflectance, at normal incidence, hold well below the gap and above the vibrations, and the polarisability is by Clausius and Mossotti's relation. A single permittivity is a mean over directions, and the single index and the reflectance follow from the mean electronic permittivity. The principal indices are listed lowest first, and the birefringence is their spread.", "Tensors have x along a and y in the plane of a and b, and a Born tensor is that of the atom at its site's listed position, with a row for each direction of the field. An element's sites are numbered in the structure's order.", "The structure's stability wasn't tested in HSE06.", "The values leave out spin–orbit coupling.", "The remaining notes are on the crystal's structure and ground state.", "The gap in r²SCAN is typically 20 to 30% too narrow, by our tests."], "values": {"electronic_permittivity": 3.39, "refractive_index": 1.84, "principal_refractive_indices": [1.8, 1.848, 1.876], "birefringence": 0.076, "reflectance_below_the_gap": 0.088, "electronic_polarisability_Å3_per_formula_unit": 11.7, "electronic_permittivity_tensor": [[3.41, -0.04, -0.1], [-0.04, 3.35, -0.08], [-0.1, -0.08, 3.42]], "born_charges_e": [{"site": "K", "mean": 1.25, "tensor": [[1.34, 0.03, -0.08], [-0.04, 1.19, 0.03], [-0.08, 0.03, 1.22]]}, {"site": "Li1", "mean": 0.97, "tensor": [[1.17, -0.08, 0.05], [0.1, 0.65, -0.19], [-0.21, -0.06, 1.1]]}, {"site": "Li2", "mean": 1.08, "tensor": [[1.29, -0.11, -0.16], [0.05, 1.05, 0.25], [-0.05, 0.13, 0.89]]}, {"site": "Li3", "mean": 1.01, "tensor": [[0.74, 0.04, 0.14], [0.02, 1.24, 0.05], [0.25, 0.14, 1.04]]}, {"site": "Pb", "mean": 3.38, "tensor": [[3.08, 0.06, 0.01], [0.01, 3.5, -0.48], [0.01, -0.58, 3.57]]}, {"site": "O1", "mean": -1.93, "tensor": [[-2.44, 0.44, 0.26], [0.35, -1.73, -0.18], [0.06, 0.03, -1.63]]}, {"site": "O2", "mean": -1.93, "tensor": [[-2.05, -0.21, 0.12], [-0.38, -1.96, 0.34], [0.23, 0.16, -1.78]]}, {"site": "O3", "mean": -1.86, "tensor": [[-1.5, -0.06, -0.11], [-0.02, -1.89, -0.18], [0.08, -0.35, -2.18]]}, {"site": "O4", "mean": -1.97, "tensor": [[-1.65, -0.12, -0.24], [-0.09, -2.06, 0.38], [-0.3, 0.5, -2.21]]}]}, "structure": {"cell": {"a": 5.934, "b": 5.919, "c": 6.942, "alpha": 71.9, "beta": 73.08, "gamma": 88.25}, "sites": [["K", "2i", 0.011, 0.4888, 0.25], ["Li", "2i", 0.1279, 0.0514, 0.0927], ["Li", "2i", 0.1644, 0.0661, 0.5531], ["Li", "2i", 0.4607, 0.6834, 0.8452], ["Pb", "2i", 0.4936, 0.2435, 0.7037], ["O", "2i", 0.1719, 0.8807, 0.3657], ["O", "2i", 0.2328, 0.9397, 0.8327], ["O", "2i", 0.3281, 0.3446, 0.9702], ["O", "2i", 0.3615, 0.3622, 0.4353]], "relaxed_in": "r²SCAN", "starting_structure": "a measured one from the Crystallography Open Database"}, "ground_state": {"method": "r²SCAN", "program": "dft", "energy_above_hull_meV_per_atom": 0, "magnetic_order": "none"}, "run_times": {"this_property": ["HSE06 single point (18 atoms, 3×3×3 k-mesh): 11 s on 16 vCPUs (AMD EPYC).", "HSE06 DFPT permittivity and Born charges with their ground state (18 atoms, 3×3×3 k-mesh, further k-points of its own for the field's response): 71 s on 16 vCPUs (AMD EPYC).", "Together these used 22 vCPU-minutes."]}}